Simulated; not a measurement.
{"formula": "BeZnGe2As4", "space_group": "I-4", "property": "point defect", "of": {"defect": "Fe on Zn's site"}, "method": {"name": "r²SCAN supercell at one k-point, searched from several starting structures in PBEsol, corrected for its size, and set against HSE06's band edges", "program": "VASP 6.6.1, with our DFT code for the band edges and the permittivity, and pydefect 0.10.1 for the correction", "known_error": "Twenty-nine levels of Ti to Cu, nearly all in tetrahedral semiconductors, were 0.2 eV from measured ones on average, but both in gaps of over 3.5 eV were 0.8 too high; formation energies were 0.5 eV off for Schottky and Frenkel pairs, nearly all in halides, and a like calculation of neutral oxygen vacancies was 0.8 eV off."}, "notes": ["Charges from +2 to −4 were calculated, in a supercell of 48 atoms whose images lie 10.3 Å apart. There, at one mean-value k-point, away from Γ, VASP relaxed 34 defect structures with PBEsol, and then, with r²SCAN, the best at each charge that the defect held. A relaxation stops, often at its first step in the second functional, once it is predicted to gain under 4 meV more in the first or 8 meV in the second, and that gain is counted. One that runs out of steps may have up to 50 meV left. The size correction (after Kumagai and Oba) uses a static permittivity of 13.4 to 13.7 by axis.", "Where Fe has a partly filled d or f shell, its levels are less sure, since r²SCAN misplaces such a shell."], "caution": "Some of these results are doubtful; see the notes after them.", "structure": {"cell": {"a": 5.53, "c": 11.049}, "sites": [["Be", "2a", 0, 0, 0], ["Zn", "2c", 0, 0.5, 0.25], ["Ge", "2b", 0, 0, 0.5], ["Ge", "2d", 0, 0.5, 0.75], ["As", "8g", 0.2363, 0.2369, 0.12]], "relaxed_in": "r²SCAN", "starting_structure": "a calculated one from the Open Quantum Materials Database"}, "values": {"host_band_gap_eV": 1.3, "stable_charges": [1, 0, -1], "transition_levels": [{"charges": "+1/0", "above_valence_band_eV": 0.06, "below_conduction_band_eV": 1.25}, {"charges": "0/-1", "above_valence_band_eV": 0.79, "below_conduction_band_eV": 0.52}], "formation_energy_with_fermi_level_at_valence_band_top_eV": {"+2": 1.41, "+1": 0.63, "0": 0.68, "-1": 1.47, "-2": 3.19}, "formation_energy_with_fermi_level_in_mid_gap_eV": 0.68, "growth_for_these_energies": {"favours_the_defect": "most", "chemical_potentials_from_elements_at_0_K_eV": {"Fe": -0.1, "Zn": -0.61}, "in_equilibrium_with": ["the phases into which the crystal would decompose, in its place", "elemental Ge", "solid ZnGeAs₂ from the Materials Project", "solid FeAs₂ from the Materials Project"]}, "unpaired_electrons": {"+1": 5, "0": 4, "-1": 3}, "capture_of_a_carrier": {"charge_before": -1, "captures": "hole", "zero_phonon_line_eV": 0.78, "relaxation_energy_eV": 0.09, "mean_phonon_energy_meV": null, "huang_rhys_factor": null, "classical_barrier_to_nonradiative_capture_eV": null, "emission_peak_if_radiative_eV": 0.7, "emission_width_at_300_K_eV": 0.16}}, "ground_state": {"method": "r²SCAN", "program": "our DFT code", "energy_above_hull_meV_per_atom": 9, "magnetic_order": "none"}, "notes_on_the_results": {"notes": ["Aligned by the mean electrostatic potential, HSE06's valence-band top lies 0.19 eV below r²SCAN's, and its conduction-band bottom 0.20 eV above r²SCAN's, whose gap is 0.91 eV with the supercell's settings. Unless it is said below, a deep level stays put while those edges move, so its depth changes by that edge's shift.", "At a charge of 0, with four unpaired electrons and 91% of the atoms' spin on one Fe, it has 4 As at 2.40 Å, where Zn had 4 As at 2.43 Å. At a charge of −1, with three unpaired electrons and 93% of the atoms' spin on one Fe, it has 4 As at 2.35 Å, where Zn had 4 As at 2.43 Å. At a charge of +1, with five unpaired electrons and 83% of the atoms' spin on one Fe, it has 4 As at 2.43 Å, where Zn had 4 As at 2.43 Å.", "These energies put the crystal 9 meV per atom above its competing phases of other formulas, which is within the functional's error, so it is taken as level with them, which narrows the chemical potentials' range or fixes them.", "At a charge of −1 the defect can capture a hole from the valence-band top, which frees 0.78 eV. The atoms then move, by 1.4 amu^½ Å in mass-weighted distance, and give 0.09 eV to phonons, so the emission peaks at 0.70 eV. They relax too little within the cell for the phonons' energy to be told from noise, but by a classical estimate the band is 0.16 eV wide at half its height at 300 K. As it came, that energy is 24 meV, for a Huang–Rhys factor of 3.6, which is only for information. The two states' parabolas cross 1.4 eV up, which is the classical barrier to capture without light. Any error in HSE06's gap passes into these energies. This isn't the light of a transition within Fe's own d or f shells, which wasn't calculated. With so little relaxation the barrier can't be told from noise either. In our tests in GaN, this method's emission peaks were 0.15 to 0.9 eV too low.", "With the Fermi level at the valence-band top, the formation energy is 5.54 eV at a charge of −3 and 7.64 eV at −4. By these runs those charges are never stable, and in a larger cell the defect may not keep them.", "At a charge of +2, where it isn't stable, the last carriers may be the band's own, which only so small a cell holds near the defect. The level (+1/0) lies inside r²SCAN's own valence band, and would leave the gap if it moved with that edge to HSE06's. The level (+1/0) lies so near the valence-band top that the charge +1 may not be stable. An electron that might trap itself beside it wasn't sought. Only the nearest neighbours are listed, so longer bonds may be left out.", "The remaining notes are on the crystal's structure and ground state.", "At its size, the gap in r²SCAN is typically 20 to 40% too narrow, by our tests, and can be under half the real one."]}, "run_times": {"this_property": ["Our DFT code, r²SCAN single point (8 atoms, 4×4×4 k-mesh): 8 s on 4 vCPUs (AMD EPYC).", "Our DFT code, HSE06 single point with band energies (8 atoms, 5×5×5 k-mesh, bands at 3 k-points): 98 s on 16 vCPUs (AMD EPYC).", "Our DFT code, r²SCAN single point with band energies (8 atoms, 128 k-points, bands at 4 k-points): 11 s on 4 vCPUs (AMD EPYC).", "Our DFT code, r²SCAN DFPT Γ-point phonons, permittivity and Born charges with their ground state (8 atoms, 128 k-points, 432-point k-mesh for the density and further k-points of its own for the field's response): 2.1 min on 16 vCPUs (AMD EPYC).", "pydefect, finite-size charge corrections, 40 runs: 2 to 3 s each on 4 vCPUs (AMD EPYC), summing to 91 s.", "Its runs, timed or not, include those on the perfect crystal, and any on an element, but not those behind its hull of competing phases."]}}